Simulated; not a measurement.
{"formula": "Ca8Rh2Pd", "space_group": "Cm", "property": "electric field gradients and quadrupole couplings", "method": {"name": "r²SCAN", "program": "our DFT code", "known_error": "In our tests on 74 crystals, 83 quadrupole couplings of various elements lay typically 10% from the measured ones, and within 25% four times in five, though small ones can be far off."}, "notes": ["The gradients are for atoms at rest. Vzz is the tensor's principal value of largest size. A coupling is the size of eQVzz/h, for the isotope's tabulated quadrupole moment Q (Stone, IAEA, INDC(NDS)-0833, 2021). A site's number counts its element's sites in the structure's order.", "The gradient at Pd is what is left of large parts that cancel. In our repeats of gradients over 0.3 × 10²¹ V/m² that passed our other checks, our DFT code's and VASP's sizes differed by over a quarter at 3 of 36 sites of Pd and 12 of 55 of Pt."], "caution": "Some of these results are doubtful; see the notes after them.", "structure": {"cell": {"a": 8.685, "b": 12.851, "c": 6.15, "beta": 108.04}, "sites": [["Ca", "2a", 0, 0, 0], ["Ca", "2a", 0.2708, 0, 0.5982], ["Ca", "4b", 0.128, 0.2833, 0.7887], ["Ca", "4b", 0.339, 0.3654, 0.3784], ["Ca", "4b", 0.4281, 0.1359, 0.1856], ["Rh", "4b", 0.1396, 0.1858, 0.3032], ["Pd", "2a", 0.6285, 0, 0.977]], "relaxed_in": "r²SCAN", "starting_structure": "a calculated one from the Alexandria database"}, "values": {"sites": {"Ca1": {"Vzz_1e21_V_per_m2": 1.59, "asymmetry": 0.73, "Vzz_axis": "at 66° to its shortest bond (to Rh)", "isotope": "43Ca", "quadrupole_coupling_size_MHz": 1.56, "highest_NQR_line_MHz": 0.316}, "Ca2": {"Vzz_1e21_V_per_m2": 2.37, "asymmetry": 0.33, "Vzz_axis": "at 80° to its shortest bond (to Rh)", "isotope": "43Ca", "quadrupole_coupling_size_MHz": 2.34, "highest_NQR_line_MHz": 0.495}, "Ca3": {"Vzz_1e21_V_per_m2": -2.5, "asymmetry": 0.83, "Vzz_axis": "towards a neighbouring Rh", "isotope": "43Ca", "quadrupole_coupling_size_MHz": 2.46, "highest_NQR_line_MHz": 0.489}, "Ca4": {"Vzz_1e21_V_per_m2": 1.56, "asymmetry": 0.8, "Vzz_axis": "at 71° to its shortest bond (to Rh)", "isotope": "43Ca", "quadrupole_coupling_size_MHz": 1.54, "highest_NQR_line_MHz": 0.308}, "Ca5": {"Vzz_1e21_V_per_m2": 3.14, "asymmetry": 0.51, "Vzz_axis": "at 87° to its shortest bond (to Rh)", "isotope": "43Ca", "quadrupole_coupling_size_MHz": 3.09, "highest_NQR_line_MHz": 0.645}, "Rh": {"Vzz_1e21_V_per_m2": -5.96, "asymmetry": 0.16}, "Pd": {"Vzz_1e21_V_per_m2": 4.47, "asymmetry": 0.76, "isotope": "105Pd", "quadrupole_coupling_size_MHz": 71.4, "highest_NQR_line_MHz": 19.6}}}, "ground_state": {"method": "r²SCAN", "program": "our DFT code", "energy_above_hull_meV_per_atom": 71, "magnetic_order": "none"}, "notes_on_the_results": {"notes": ["At Rh and Pd, a coarser mesh of k-points may change the gradient by up to a quarter, or by 0.04 × 10²¹ V/m² where it is small.", "Where the asymmetry is near 1, Vzz's sign and axis say little."]}, "run_times": {"this_property": ["Our DFT code, r²SCAN single point with electric field gradients, 2 runs (11 atoms): 20 s (288 k-points) and 34 s (640 k-points) on 16 vCPUs (AMD EPYC)."]}}